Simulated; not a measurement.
{"formula": "SrCaRhP", "space_group": "Amm2", "property": "plasma frequency and Fermi velocity", "method": {"name": "r²SCAN", "program": "The DFT code and BoltzTraP2 26.3.1", "known_error": "In our tests on 28 metals, its plasma frequencies missed the measured ones by 13% in the median and were mostly too high, most of all in the magnets Fe and FeSn, at 1.7 and 2.6 times the measured."}, "notes": ["BoltzTraP2 interpolated the bands from 6380 irreducible k-points. The sums over the Fermi surface are at 300 K, without spin–orbit coupling. The plasma frequency is Drude's, unscreened. All electrons are taken to have one mean free path λ, which isn't calculated. Correlations that make electrons heavier are left out."], "caution": "Some of these results are doubtful; see the notes after them.", "values": {"plasma_frequency_eV": 1.23, "rms_fermi_velocity_1e5_m_per_s": 2.83, "resistivity_times_mean_free_path_1e-16_ohm_m2": 98.1, "lowest_plasma_frequency_eV": 0.87, "highest_plasma_frequency_eV": 1.62, "resistivity_times_mean_free_path_along_best_axis_1e-16_ohm_m2": 59.0, "resistivity_times_mean_free_path_along_worst_axis_1e-16_ohm_m2": 158}, "structure": {"cell": {"a": 4.444, "b": 4.521, "c": 9.647}, "sites": [["Sr", "2a", 0, 0, 0], ["Ca", "2b", 0.5, 0, 0.2938], ["Rh", "2a", 0, 0, 0.6938], ["P", "2b", 0.5, 0, 0.6119]], "relaxed_in": "r²SCAN", "starting_structure": "a calculated one from the Alexandria database"}, "ground_state": {"method": "r²SCAN", "program": "dft", "energy_above_hull_meV_per_atom": 90, "magnetic_order": "none"}, "notes_on_the_results": {"notes": ["The plasma frequency is 1.62 eV along a, 1.08 along c and 0.87 along b, with a root mean square of 1.23. On their own k-mesh, these sums have 0.18 states per eV and atom at the Fermi level.", "The resistivity times λ is 59.0 × 10⁻¹⁶ Ω m² along a, 137 along c and 158 along b, with a harmonic mean of 98.1.", "In this method it has few carriers, whose number rests on a slight overlap of the bands, so these figures are only rough."]}, "run_times": {"this_property": ["r²SCAN single point with band energies, 6 runs (4 atoms, 432 k-points): from 16 s (bands at 348 k-points) to 34 s (bands at 320 k-points) on 4 vCPUs (AMD EPYC), summing to 2.2 min.", "r²SCAN single point with band energies, 4 runs (4 atoms, 432 k-points): from 10 s (bands at 870 k-points) to 24 s (bands at 3,190 k-points) on 16 vCPUs (AMD EPYC), summing to 77 s.", "BoltzTraP2, band interpolation and Boltzmann transport, 4 runs (4 atoms, 2 bands): from 3 s (137 irreducible k-points) to 26 s (2,360 irreducible k-points) on 4 vCPUs (Intel Xeon), summing to 37 s.", "BoltzTraP2, band interpolation and Boltzmann transport (4 atoms, 2 bands, 6,380 irreducible k-points): 2.0 min on 32 vCPUs (AMD EPYC).", "Together these used 96 vCPU-minutes."]}}